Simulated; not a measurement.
{"material": "amorphous Si₇₇Al₁₃La₁₀ oxide", "nominal_atomic_percent": {"Al": 4.51, "La": 3.47, "O": 65.34, "Si": 26.69}, "how_its_cells_were_made": "The learned potential PET-MAD-S 1.6 cooled 6 melts of about 101 atoms (starting temperature 4000 to 4500 K) at 88 to 99 K/ps, with its pressure corrected to DFT's, to 45% of their starting temperature, and then to 300 K in a few ps. VASP, in r²SCAN+rVV10 without spin, then relaxed each glass's atoms and volume at 0 K. Springs kept the hot anions from pairing. So fast a quench leaves more disorder than a real glass has, and the composition may really crystallise or unmix.", "cell": "Number 5 of 6. One cell's values scatter about the glass's.", "atoms_in_the_cell": {"Al": 5, "La": 3, "O": 66, "Si": 27}, "structure": {"method": "A learned potential's quench, last relaxed in r²SCAN+rVV10 by our DFT code.", "cubic_cell_side_angstrom": 11.521, "positions_angstrom": {"Al": [[1.57, 11.0, 2.55], [5.4, 8.69, 7.87], [8.89, 4.76, 9.17], [8.93, 0.43, 6.51], [7.48, 9.85, 2.61]], "La": [[1.04, 0.39, 5.35], [10.36, 2.59, 10.81], [1.78, 7.41, 6.57]], "O": [[10.26, 11.08, 5.71], [0.58, 2.3, 7.29], [10.85, 3.92, 5.85], [9.18, 8.33, 7.62], [4.32, 4.69, 0.94], [6.83, 10.68, 10.25], [2.42, 2.97, 1.65], [3.4, 0.05, 6.39], [11.31, 2.83, 1.23], [0.88, 1.96, 9.93], [2.99, 1.99, 8.14], [6.32, 3.9, 7.78], [5.9, 10.61, 2.66], [4.77, 8.22, 9.41], [4.04, 5.89, 10.24], [11.32, 6.09, 4.58], [1.9, 4.89, 5.44], [2.44, 7.1, 8.6], [3.89, 8.78, 6.93], [9.11, 7.63, 0.53], [8.86, 10.08, 3.7], [8.07, 5.66, 1.8], [8.75, 6.75, 5.58], [1.37, 0.03, 7.97], [2.63, 8.05, 11.07], [6.59, 1.06, 0.52], [9.54, 1.94, 7.04], [8.29, 11.24, 8.22], [0.14, 10.47, 3.62], [6.27, 1.38, 8.95], [10.64, 8.55, 5.05], [7.28, 8.14, 2.41], [5.77, 10.43, 7.85], [6.66, 7.76, 7.1], [7.59, 0.66, 5.48], [1.02, 1.16, 2.91], [11.29, 6.69, 7.25], [0.14, 9.1, 8.09], [9.42, 9.5, 10.23], [5.17, 1.98, 6.72], [8.31, 5.9, 8.07], [8.87, 0.52, 10.71], [1.37, 10.19, 10.17], [4.7, 9.95, 4.82], [1.81, 10.05, 1.18], [7.97, 3.26, 9.54], [1.99, 9.72, 5.55], [2.86, 2.41, 5.5], [10.43, 7.24, 9.7], [9.66, 7.2, 3.08], [7.56, 3.34, 0.92], [6.67, 3.15, 5.1], [6.54, 5.49, 11.2], [3.66, 4.15, 3.53], [8.14, 10.46, 1.12], [10.37, 3.92, 8.58], [5.29, 3.5, 10.19], [5.24, 0.99, 4.29], [10.71, 11.38, 9.04], [7.41, 1.76, 3.01], [9.15, 4.9, 10.95], [0.02, 8.53, 0.13], [3.16, 11.25, 3.27], [4.46, 4.43, 5.99], [0.66, 3.65, 3.59], [5.12, 2.55, 1.99]], "Si": [[10.01, 7.11, 4.64], [0.36, 4.62, 4.83], [4.74, 11.08, 3.64], [3.22, 3.97, 5.05], [7.53, 11.39, 0.03], [8.14, 7.17, 7.08], [1.51, 9.15, 11.43], [5.03, 4.91, 11.01], [0.95, 2.66, 2.3], [10.28, 10.01, 4.4], [6.74, 1.59, 4.5], [0.54, 10.47, 8.85], [7.85, 4.87, 0.43], [6.63, 11.34, 8.78], [8.48, 7.21, 1.98], [3.47, 7.36, 9.81], [1.45, 1.63, 8.51], [10.12, 8.2, 10.97], [6.44, 2.99, 9.15], [3.54, 9.98, 5.93], [3.66, 1.58, 6.72], [10.61, 7.78, 8.17], [6.66, 2.21, 1.65], [9.27, 10.93, 9.56], [10.65, 3.08, 7.22], [3.87, 3.58, 2.01], [5.73, 3.46, 6.37]]}}, "density": {"method": "The volume that VASP's r²SCAN+rVV10 gave after the learned potential's quench.", "known_error": "It was 4% from the measured density (root mean square) in 45 oxide glasses and dense films.", "caution": "Some of these results are doubtful; see the notes after them.", "g_per_cm3": 2.57, "notes_on_the_results": {"caution": ["In this cell, 8.2% of the volume lies over 2.2 Å from any atom, where another cell of this glass has 1%. Such holes can put the density, the conductivity and the dielectric constants far under a dense film's."]}}, "thermal_conductivity": {"method": "Calculated by the harmonic theory of Allen and Feldman, in r²SCAN+rVV10 without spin, by our plane-wave PAW DFT code. That relaxed the cell's atoms again at its volume, to 0.003 eV/Å, and found its force constants by perturbation theory, at 500 eV and Γ. They were interpolated to 4×4×4 wavevectors, with the long-ranged forces of the Born charges. A mode's diffusivity sums its couplings to the others by the heat flux, and we gave that sum's delta function a Gaussian's standard deviation of 1.4 meV, which is four spacings of the lower half of the modes. The modes have Bose–Einstein statistics, and the structure is frozen at every temperature. Anharmonicity, the long free paths of sound waves, any electrons' heat and a film's interfaces are left out.", "known_error": "It usually reads low, and it failed its check on films. For about 55 bulk oxide glasses at room temperature, it gave a median 0.8 of the measured value, and 0.65 to 1.1 for eight in ten. About a quarter of those were measured as diffusivities, which we multiplied by our own heat capacities. For 19 oxide and nitride films the median was 0.8 too, but that range was 0.5 to 1.6, and it predicted the changes between one laboratory's films no better than assuming none. In–Zn and In–Ga–Zn oxides read 0.45 to 0.75, and no oxide of Hf or Zr could be checked. Other temperatures are nearly unchecked, and the cold values can be much lower still, as Si₃N₄'s was at 100 K.", "at_300_k_w_per_m_k": 0.791, "along_x_y_and_z_at_300_k_w_per_m_k": [0.798, 0.756, 0.82], "by_temperature_w_per_m_k": {"100 K": 0.383, "150 K": 0.542, "200 K": 0.652, "250 K": 0.732, "300 K": 0.791, "400 K": 0.873, "500 K": 0.924, "600 K": 0.958}}, "dielectric_response": {"method": "Perturbation theory in r²SCAN+rVV10 by our DFT code, on a shifted 2×2×2 mesh, with the ions' part from the harmonic modes at Γ. One soft mode can dominate that part in a cell.", "known_error": "These weren't themselves checked against measurements. In 356 oxide cells both constants were a median 2% above those of a method in VASP, whose static constant erred by about 25% against measured oxides. That one was 1.6 to 1.8 times too high for five of nine films with much La or Zr, and only 0.4 to 0.6 of the four highest measured constants, those of Nb₂O₅, SrTa₂O₆, LaLuO₃ and a bismuth borate.", "electronic_dielectric_constant": 2.29, "static_dielectric_constant": 4.89, "mean_born_charges_e": {"Al": 2.73, "La": 3.67, "O": -1.68, "Si": 3.19}}, "run_times": ["r²SCAN+rVV10 relaxation, perturbation theory with a field and Allen–Feldman sums in our DFT code (101 atoms): 479 s on 16 vCPUs (AMD EPYC)."]}